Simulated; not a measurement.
{"material": "Ge/Si₀.₄₀₆₂₅Ge₀.₅₉₃₇₅ on Si(001)", "family": "junctions of silicon, germanium and tin", "design": {"substrate": "Si", "face": "001", "first": "Ge", "second": "Si0.40625Ge0.59375"}, "junction": "Ge/Si₀.₄₀₆₂₅Ge₀.₅₉₃₇₅ on Si(001)", "substrate": "Si", "face": "001", "method": "VASP. Each layer is strained to the substrate's lattice and relaxed in r²SCAN+rVV10. Its band edges are HSE06's, plus the shift that spin–orbit coupling gives the valence edge in r²SCAN. A superlattice of the two, relaxed in r²SCAN, lines them up. An alloy's conduction edge is the centre of its lowest unfolded valley. Its valence edge comes from the centre of its cell's three top levels, split again by the standard three-band formula, with its parents' calculated splitting under this strain and the cell's own strength of spin–orbit coupling.", "check_against_measurements": {"summary": "Against 19 measured junctions on (001), the barrier for holes missed by 0.10 eV on average, which passed narrowly. Most were measured by only one laboratory each, 17 have pure silicon as one side, and only three differ in tin, by up to 10%. The four barriers for electrons all join silicon to alloys with at most 35% germanium, so those in germanium-rich or tin alloys are unchecked, as are junctions of germanium with its tin alloys, the (110) face and the gaps.", "properties": {"barrier for holes": {"bar": "met", "least_change_taken_as_resolved": "0.2 eV"}, "barrier for electrons": {"bar": "missed, with only four measured junctions against the six needed, though those were 0.05 eV off on average", "least_change_taken_as_resolved": "0.2 eV"}}}, "limits": "The atoms are at rest and the interfaces abrupt. Each layer is taken as coherent and uniform, whether or not it could be grown so. This method's gaps are mostly too small, by up to about 0.3 eV in cubic III–V compounds, 0.5 in cubic II–VI ones and 0.9 in ZnO, so it can close a narrow gap that is really open. Against the centre of the top levels in cells of 256 atoms, in r²SCAN without spin–orbit coupling, an alloy's valence edge was mostly within 0.04 eV, but up to 0.12 too low in alloys of very unlike anions, whose highest, partly localised level lay up to 0.18 above it. The small cell also mixes the valleys, so the conduction edge can lie 0.3 eV above the cell's lowest level, and is then uncertain by about 0.1.", "definition": "A barrier is the step in energy that a carrier meets in passing from the first layer into the second, as the mean of the superlattice's two interfaces. For electrons it is the second layer's conduction edge less the first's, and for holes the first layer's valence edge less the second's.", "barriers_eV": {"HSE06": {"electrons": -0.181, "holes": 0.408}, "HSE06 with spin–orbit coupling": {"electrons": -0.181, "holes": 0.439}}, "alignment_as_calculated": "of type II, with electrons in the second layer and holes in the first, whose edges lie 0.27 eV apart, though its smaller barrier is near enough to zero for the method's error to change the type", "first_layer": {"material": "Ge", "cell": "four atoms", "unstrained_a_by_Vegards_law_A": 5.65, "mean_strain_in_plane_percent": -3.86, "strain_along_growth_axis_percent": 2.84, "mean_tensile_stress_in_plane_GPa": -6.5, "mean_bond_lengths_A": {"Ge–Ge": 2.408}, "band_gap_eV": {"HSE06": 0.553, "HSE06 with spin–orbit coupling": 0.455}, "HSE06_valleys_above_conduction_edge_eV": {"Δ": [-0.0, -0.0, 0.68], "L": [0.13, 0.13, 0.13, 0.13], "X": [0.23, 0.23, 0.83], "Γ": [0.62]}, "r2SCAN_splitting_of_top_two_valence_bands_eV": 0.162, "structure_before_relaxing": {"cell_A": [[3.841, 0.0, 0.0], [0.0, 3.841, 0.0], [0.0, 0.0, 5.863]], "symbols": ["Ge", "Ge", "Ge", "Ge"], "positions_A": [[0.0, 0.0, 0.733], [1.92, 0.0, 2.199], [1.92, 1.92, 3.664], [0.0, 1.92, 5.13]]}, "structure_after_relaxing": {"cell_A": [[3.841, 0.0, 0.0], [0.0, 3.841, 0.0], [0.0, 0.0, 5.81]], "symbols": ["Ge", "Ge", "Ge", "Ge"], "positions_A": [[0.0, -0.0, 0.726], [1.92, 0.0, 2.179], [1.92, 1.92, 3.632], [-0.0, 1.92, 5.084]]}}, "second_layer": {"material": "Si0.40625Ge0.59375", "cell": "one special quasirandom structure of 32 atoms", "unstrained_a_by_Vegards_law_A": 5.561, "mean_strain_in_plane_percent": -2.32, "strain_along_growth_axis_percent": 1.48, "mean_tensile_stress_in_plane_GPa": -3.8, "mean_bond_lengths_A": {"Ge–Ge": 2.416, "Si–Ge": 2.373, "Si–Si": 2.342}, "band_gap_eV": {"HSE06": 0.78, "HSE06 with spin–orbit coupling": 0.713}, "HSE06_valleys_above_conduction_edge_eV": {"Δ": [0.0, 0.0, 0.33], "X": [0.15, 0.14, 0.42], "L": [0.51, 0.53, 0.53, 0.53], "Γ": [1.61]}, "splitting_of_top_two_valence_bands_from_its_parents_under_this_strain_eV": 0.105, "small_cells_own_highest_level_above_the_valence_edge_eV": 0.003, "structure_before_relaxing": {"cell_A": [[7.682, 0.0, 0.0], [0.0, 7.682, 0.0], [0.0, 0.0, 11.37]], "symbols": ["Si", "Si", "Ge", "Ge", "Ge", "Si", "Si", "Ge", "Ge", "Ge", "Ge", "Ge", "Ge", "Si", "Ge", "Ge", "Si", "Ge", "Si", "Ge", "Ge", "Si", "Ge", "Si", "Si", "Ge", "Ge", "Si", "Ge", "Ge", "Si", "Si"], "positions_A": [[0.0, 0.0, 0.711], [1.92, 0.0, 2.132], [1.92, 1.92, 3.553], [0.0, 1.92, 4.974], [0.0, 0.0, 6.396], [1.92, 0.0, 7.817], [1.92, 1.92, 9.238], [0.0, 1.92, 10.659], [0.0, 3.841, 0.711], [1.92, 3.841, 2.132], [1.92, 5.762, 3.553], [0.0, 5.762, 4.974], [0.0, 3.841, 6.396], [1.92, 3.841, 7.817], [1.92, 5.762, 9.238], [0.0, 5.762, 10.659], [3.841, 0.0, 0.711], [5.762, 0.0, 2.132], [5.762, 1.92, 3.553], [3.841, 1.92, 4.974], [3.841, 0.0, 6.396], [5.762, 0.0, 7.817], [5.762, 1.92, 9.238], [3.841, 1.92, 10.659], [3.841, 3.841, 0.711], [5.762, 3.841, 2.132], [5.762, 5.762, 3.553], [3.841, 5.762, 4.974], [3.841, 3.841, 6.396], [5.762, 3.841, 7.817], [5.762, 5.762, 9.238], [3.841, 5.762, 10.659]]}, "structure_after_relaxing": {"cell_A": [[7.682, 0.0, 0.0], [0.0, 7.682, 0.0], [0.0, 0.0, 11.286]], "symbols": ["Si", "Si", "Ge", "Ge", "Ge", "Si", "Si", "Ge", "Ge", "Ge", "Ge", "Ge", "Ge", "Si", "Ge", "Ge", "Si", "Ge", "Si", "Ge", "Ge", "Si", "Ge", "Si", "Si", "Ge", "Ge", "Si", "Ge", "Ge", "Si", "Si"], "positions_A": [[0.024, -0.001, 0.719], [1.932, -0.008, 2.062], [1.927, 1.886, 3.486], [-0.023, 1.912, 4.922], [-0.003, 0.004, 6.411], [1.936, 0.024, 7.786], [1.956, 1.916, 9.161], [0.034, 1.887, 10.569], [-0.005, 3.842, 0.695], [1.959, 3.85, 2.084], [1.955, 5.797, 3.511], [0.012, 5.769, 4.946], [0.027, 3.835, 6.382], [1.934, 3.816, 7.79], [1.951, 5.764, 9.164], [-0.022, 5.796, 10.573], [3.818, 0.003, 0.673], [5.752, 0.025, 2.083], [5.753, 1.914, 3.515], [3.862, 1.908, 4.926], [3.843, -0.022, 6.376], [5.745, -0.026, 7.791], [5.728, 1.888, 9.188], [3.81, 1.914, 10.591], [3.845, 3.839, 0.648], [5.722, 3.815, 2.107], [5.728, 5.766, 3.539], [3.829, 5.774, 4.95], [3.814, 3.862, 6.346], [5.75, 3.87, 7.797], [5.732, 5.794, 9.192], [3.86, 5.77, 10.595]]}}, "superlattice_before_relaxing": {"cell_A": [[7.682, 0.0, 0.0], [0.0, 7.682, 0.0], [0.0, 0.0, 34.36]], "symbols": ["Ge", "Ge", "Ge", "Ge", "Ge", "Ge", "Ge", "Ge", "Ge", "Ge", "Ge", "Ge", "Ge", "Ge", "Ge", "Ge", "Ge", "Ge", "Ge", "Ge", "Ge", "Ge", "Ge", "Ge", "Ge", "Ge", "Ge", "Ge", "Ge", "Ge", "Ge", "Ge", "Ge", "Ge", "Ge", "Ge", "Ge", "Ge", "Ge", "Ge", "Ge", "Ge", "Ge", "Ge", "Ge", "Ge", "Ge", "Ge", "Si", "Si", "Ge", "Ge", "Ge", "Si", "Si", "Ge", "Ge", "Ge", "Ge", "Ge", "Ge", "Si", "Ge", "Ge", "Si", "Ge", "Si", "Ge", "Ge", "Si", "Ge", "Si", "Si", "Ge", "Ge", "Si", "Ge", "Ge", "Si", "Si", "Si", "Si", "Ge", "Ge", "Ge", "Ge", "Ge", "Ge", "Si", "Ge", "Si", "Ge", "Si", "Ge", "Ge", "Si"], "positions_A": [[0.0, 0.0, 0.726], [1.92, 0.0, 2.179], [1.92, 1.92, 3.632], [0.0, 1.92, 5.084], [0.0, 0.0, 6.537], [1.92, 0.0, 7.989], [1.92, 1.92, 9.442], [0.0, 1.92, 10.895], [0.0, 0.0, 12.347], [1.92, 0.0, 13.8], [1.92, 1.92, 15.252], [0.0, 1.92, 16.705], [0.0, 3.841, 0.726], [1.92, 3.841, 2.179], [1.92, 5.762, 3.632], [0.0, 5.762, 5.084], [0.0, 3.841, 6.537], [1.92, 3.841, 7.989], [1.92, 5.762, 9.442], [0.0, 5.762, 10.895], [0.0, 3.841, 12.347], [1.92, 3.841, 13.8], [1.92, 5.762, 15.252], [0.0, 5.762, 16.705], [3.841, 0.0, 0.726], [5.762, 0.0, 2.179], [5.762, 1.92, 3.632], [3.841, 1.92, 5.084], [3.841, 0.0, 6.537], [5.762, 0.0, 7.989], [5.762, 1.92, 9.442], [3.841, 1.92, 10.895], [3.841, 0.0, 12.347], [5.762, 0.0, 13.8], [5.762, 1.92, 15.252], [3.841, 1.92, 16.705], [3.841, 3.841, 0.726], [5.762, 3.841, 2.179], [5.762, 5.762, 3.632], [3.841, 5.762, 5.084], [3.841, 3.841, 6.537], [5.762, 3.841, 7.989], [5.762, 5.762, 9.442], [3.841, 5.762, 10.895], [3.841, 3.841, 12.347], [5.762, 3.841, 13.8], [5.762, 5.762, 15.252], [3.841, 5.762, 16.705], [0.024, 7.681, 18.15], [1.932, 7.674, 19.493], [1.927, 1.886, 20.918], [7.659, 1.912, 22.353], [7.679, 0.004, 23.842], [1.936, 0.024, 25.217], [1.956, 1.916, 26.593], [0.034, 1.887, 28.0], [7.677, 3.842, 18.126], [1.959, 3.85, 19.515], [1.955, 5.797, 20.942], [0.012, 5.769, 22.377], [0.027, 3.835, 23.813], [1.934, 3.816, 25.222], [1.951, 5.764, 26.595], [7.66, 5.796, 28.005], [3.818, 0.003, 18.105], [5.752, 0.025, 19.514], [5.753, 1.914, 20.946], [3.862, 1.908, 22.358], [3.843, 7.66, 23.807], [5.745, 7.656, 25.222], [5.728, 1.888, 26.619], [3.81, 1.914, 28.023], [3.845, 3.839, 18.079], [5.722, 3.815, 19.538], [5.728, 5.766, 20.97], [3.829, 5.774, 22.381], [3.814, 3.862, 23.777], [5.75, 3.87, 25.228], [5.732, 5.794, 26.624], [3.86, 5.77, 28.026], [0.024, 7.681, 29.436], [1.932, 7.674, 30.779], [1.927, 1.886, 32.204], [7.659, 1.912, 33.639], [7.677, 3.842, 29.412], [1.959, 3.85, 30.801], [1.955, 5.797, 32.228], [0.012, 5.769, 33.663], [3.818, 0.003, 29.391], [5.752, 0.025, 30.8], [5.753, 1.914, 32.232], [3.862, 1.908, 33.644], [3.845, 3.839, 29.365], [5.722, 3.815, 30.824], [5.728, 5.766, 32.256], [3.829, 5.774, 33.667]]}, "superlattice_after_relaxing": {"cell_A": [[7.682, 0.0, 0.0], [0.0, 7.682, 0.0], [0.0, 0.0, 34.36]], "symbols": ["Ge", "Ge", "Ge", "Ge", "Ge", "Ge", "Ge", "Ge", "Ge", "Ge", "Ge", "Ge", "Ge", "Ge", "Ge", "Ge", "Ge", "Ge", "Ge", "Ge", "Ge", "Ge", "Ge", "Ge", "Ge", "Ge", "Ge", "Ge", "Ge", "Ge", "Ge", "Ge", "Ge", "Ge", "Ge", "Ge", "Ge", "Ge", "Ge", "Ge", "Ge", "Ge", "Ge", "Ge", "Ge", "Ge", "Ge", "Ge", "Si", "Si", "Ge", "Ge", "Ge", "Si", "Si", "Ge", "Ge", "Ge", "Ge", "Ge", "Ge", "Si", "Ge", "Ge", "Si", "Ge", "Si", "Ge", "Ge", "Si", "Ge", "Si", "Si", "Ge", "Ge", "Si", "Ge", "Ge", "Si", "Si", "Si", "Si", "Ge", "Ge", "Ge", "Ge", "Ge", "Ge", "Si", "Ge", "Si", "Ge", "Si", "Ge", "Ge", "Si"], "positions_A": [[-0.004, 0.005, 0.734], [1.922, 0.003, 2.18], [1.923, 1.922, 3.632], [-0.001, 1.922, 5.081], [-0.0, 0.001, 6.536], [1.92, 0.001, 7.991], [1.92, 1.922, 9.444], [-0.0, 1.922, 10.898], [0.001, -0.0, 12.349], [1.924, -0.001, 13.799], [1.922, 1.916, 15.252], [0.003, 1.889, 16.706], [0.002, 3.836, 0.725], [1.924, 3.839, 2.175], [1.919, 5.761, 3.629], [0.001, 5.761, 5.085], [0.0, 3.84, 6.537], [1.92, 3.841, 7.99], [1.92, 5.761, 9.443], [-0.001, 5.761, 10.898], [-0.001, 3.842, 12.354], [1.921, 3.842, 13.806], [1.924, 5.766, 15.257], [-0.003, 5.792, 16.703], [3.844, -0.021, 0.729], [5.76, -0.003, 2.187], [5.758, 1.924, 3.629], [3.841, 1.922, 5.086], [3.841, 0.0, 6.538], [5.762, 0.0, 7.99], [5.762, 1.921, 9.443], [3.841, 1.923, 10.896], [3.84, 0.0, 12.343], [5.758, 0.001, 13.795], [5.76, 1.91, 15.257], [3.838, 1.915, 16.716], [3.839, 3.862, 0.71], [5.757, 3.845, 2.173], [5.762, 5.759, 3.635], [3.839, 5.761, 5.084], [3.84, 3.842, 6.538], [5.762, 3.842, 7.99], [5.762, 5.761, 9.443], [3.841, 5.76, 10.896], [3.842, 3.841, 12.353], [5.761, 3.841, 13.811], [5.758, 5.772, 15.254], [3.844, 5.766, 16.723], [0.018, 7.679, 18.135], [1.924, 7.678, 19.485], [1.923, 1.881, 20.922], [7.658, 1.909, 22.359], [7.68, 0.003, 23.848], [1.938, 0.024, 25.219], [1.957, 1.916, 26.591], [0.036, 1.886, 27.997], [7.676, 3.843, 18.121], [1.954, 3.844, 19.52], [1.952, 5.8, 20.938], [0.015, 5.769, 22.382], [0.029, 3.834, 23.816], [1.935, 3.815, 25.223], [1.952, 5.764, 26.594], [7.66, 5.798, 28.002], [3.824, 0.003, 18.126], [5.759, 0.018, 19.519], [5.758, 1.912, 20.947], [3.864, 1.907, 22.356], [3.843, 7.659, 23.807], [5.744, 7.654, 25.223], [5.727, 1.887, 26.618], [3.809, 1.913, 28.019], [3.847, 3.837, 18.105], [5.727, 3.82, 19.548], [5.731, 5.767, 20.981], [3.827, 5.774, 22.381], [3.813, 3.862, 23.777], [5.749, 3.871, 25.228], [5.731, 5.795, 26.623], [3.861, 5.771, 28.022], [0.026, 7.682, 29.434], [1.935, 7.672, 30.777], [1.93, 1.891, 32.193], [7.66, 1.917, 33.622], [7.677, 3.842, 29.407], [1.962, 3.852, 30.791], [1.961, 5.793, 32.227], [0.004, 5.765, 33.645], [3.816, 0.003, 29.385], [5.749, 0.026, 30.791], [5.75, 1.914, 32.223], [3.861, 1.911, 33.642], [3.846, 3.839, 29.355], [5.719, 3.814, 30.816], [5.722, 5.767, 32.242], [3.838, 5.772, 33.67]]}, "run_times": ["r²SCAN+rVV10 relaxation of a strained layer in VASP, 2 runs (4 to 32 atoms): 154 to 1,162 s each on 16 vCPUs (AMD EPYC, Intel Xeon).", "r²SCAN and HSE06 levels of a strained layer in VASP, 2 runs (4 to 32 atoms): 197 to 2,318 s each on 16 vCPUs (AMD EPYC).", "r²SCAN levels of a strained layer, without and with spin–orbit coupling, in VASP, 2 runs (4 to 32 atoms): 65 to 654 s each on 16 vCPUs (Intel Xeon).", "r²SCAN relaxation of the superlattice in VASP (96 atoms): 1,911 s on 60 vCPUs (Intel Xeon)."]}